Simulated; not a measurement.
{"formula": "CrFeIr2", "space_group": "P4/mmm", "property": "magnetocrystalline anisotropy and orbital moments", "method": {"name": "r²SCAN with spin–orbit coupling, in the projected form, by second variation, summed by tetrahedra", "program": "dft", "known_error": "On 20 ferromagnetic metals in our tests, given their measured structures and orders, it had the measured easy direction for 16 and the anisotropy constant within a factor of two for 10, but another order can reverse its sign. r²SCAN has no unique form for spins that can tilt. On 60 random magnets with small cells, in the DFT code but with smearing, older PAW data and coarser k-meshes, the spin–orbit part in its multicollinear form, which we trust less, differed from the projected form's by a median of 21%, and had the other sign for 6. In the projected form, second variation came within 10% of self-consistent runs for 56 of the 58 of those that had both."}, "notes": ["In the calculated order, spins are opposed in all of the Cr–Cr pairs at 2.73 Å and in all of the Fe–Fe pairs at 2.73 Å. The real crystal's pattern can be another.", "With so heavy an element, second variation can be a third off a self-consistent result.", "The anisotropy is for 0 K, and includes the dipolar energy. We haven't tested the orbital moments against measurements.", "The remaining notes are on the crystal's structure and ground state.", "r²SCAN can give a metal moments that are too large, or that the real one lacks, and can choose the wrong order."], "structure": {"cell": {"a": 2.73, "c": 7.193}, "sites": [["Cr", "1a", 0, 0, 0], ["Fe", "1b", 0, 0, 0.5], ["Ir", "2h", 0.5, 0.5, 0.2575]], "relaxed_in": "r²SCAN", "starting_structure": "a calculated one from the Alexandria database"}, "values": {"anisotropy_constant_MJ_per_m3": -20.0, "anisotropy_energy_meV_per_magnetic_atom": -3.3, "easy_plane_at_right_angles_to": "c", "direction_is_clear_of_the_k_point_error": true, "orbital_moments_μB": {"spins along c": {"Cr": 0.032, "Fe": 0.077}, "spins along a": {"Cr": 0.07, "Fe": 0.081}}}, "ground_state": {"method": "r²SCAN", "program": "dft", "energy_above_hull_meV_per_atom": 0, "magnetic_order": "antiferromagnetic"}, "notes_on_the_results": {"notes": ["Spin–orbit coupling is added to the collinear state by second variation. In r²SCAN the spin moments within atomic spheres are Cr ±2.67, Fe ±3.10 μB. The magnetic atoms are taken to be those of Cr and Fe.", "The spins lie in the plane at right angles to c. Along c they cost 3.35 meV per magnetic atom more, so K = −20.02 MJ/m³, to within about 0.28 from the k-points and how they are summed.", "In meV per magnetic atom, the energy along a less that along c is made of −3.39 from spin–orbit coupling in second variation with smearing, −0.02 from removing the smearing and +0.06 from the dipolar fields between the atoms (without a sample's shape). Half the change in each element's spin–orbit energy is Cr +0.05, Fe +0.01, Ir −3.34. That splits what two elements cause together equally between them, and would add up to the first part if second order were exact.", "Orbital moments are means over a site's atoms, projected on orthogonalised (Löwdin) atomic orbitals, in second variation, and positive where parallel to the atom's spin.", "The dipolar part is summed over the spin density of the run without spin–orbit coupling. It leaves out each atom's field on itself, taking an atom to be all the points that lie nearest to it.", "In its projected form, r²SCAN sees the spin density only along the direction that is being tested, so a tilt of the spins away from that direction has no exchange field.", "The finest k-mesh has 3,456 points. The directions' energies are summed on it by tetrahedra, which have no smearing but converge more slowly with the k-mesh. The density, the spin and orbital moments and the elements' shares have a Gaussian smearing of 0.1 eV. The PAW data and the cutoff, of 627 eV, are the defaults of the DFT code."]}, "run_times": {"this_property": ["r²SCAN single point (8 atoms, 432 k-points, spin-polarised): 33 s on 4 vCPUs (Intel Xeon).", "NumPy and SciPy, dipolar sum over the spin density: 6 s on 4 vCPUs (Intel Xeon).", "r²SCAN single point with force-theorem magnetic anisotropy, continued from the converged state (8 atoms, 432 k-points, 3,456-point k-mesh for the non-self-consistent bands, spin-polarised): 4.9 min on 4 vCPUs (Intel Xeon).", "Together these used 22 vCPU-minutes."]}}